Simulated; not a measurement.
{"formula": "RhVTe4", "space_group": "P2/m", "property": "relaxed structure and formation energy", "method": {"name": "r²SCAN+rVV10", "program": "dft", "known_error": "On layered crystals in our tests, it missed measured formation enthalpies by 0.08 eV per atom and volumes by 1.9% on average. Its competing phases and elements may have used any of our builds. Put on one zero, their energies agreed within 0.13 meV per atom in nine of ten, but about one magnetic run in fifty ended in another state."}, "notes": ["A learned potential took the relaxation's first steps, and DFT finished it. No distortion of lower symmetry was looked for, except any that an order of spins or orbitals brings, so the crystal may be unstable against one.", "The values with spin–orbit coupling rest on a further run, with no atom moved and the spins started along c. All the others leave it out.", "The hull is built from a list of measured and predicted phases of these elements, in the same method. Most of those were relaxed by a learned potential and then loosely by DFT, which in a few left the potential's cell as it was.", "In our tests the cohesive energies of 22 transition metals missed by 0.4 eV per atom on average, and a compound carries its elements' errors in proportion.", "The states at the Fermi level are averaged over about 0.1 eV.", "A label such as Te1 counts that element's sites, in the structure's order.", "The formation energy is relative to fcc Rh, bcc V and trigonal Te.", "r²SCAN+rVV10 can give a metal moments that are too large, or that the real one lacks, and can choose the wrong order."], "values": {"formation_energy_eV_per_atom": -0.397, "energy_above_hull_meV_per_atom": 116, "cohesive_energy_eV_per_atom": 3.86, "band_gap_eV": 0.0, "states_at_fermi_level_per_eV_per_atom": 0.63, "unenhanced_sommerfeld_coefficient_mJ_per_K2_per_mol_of_atoms": 1.49, "density_g_per_cm3": 7.31, "volume_Å3_per_atom": 25.16, "magnetic_order": "antiferromagnetic", "kind_of_order_is_decided_in_this_method": true, "net_moment_μB_per_formula_unit": 0.0, "formation_energy_with_spin_orbit_eV_per_atom": -0.4, "band_gap_with_spin_orbit_eV": 0.0, "states_at_fermi_level_with_spin_orbit_per_eV_per_atom": 0.65, "dimensions_of_bonding": 2, "is_polar": false, "nearest_neighbours_Å": {"Rh–Te": 2.65, "V–Te": 2.71}, "neighbours": {"Rh": "6 Te (4 at 2.65 and 2 at 2.68 Å) [RhTe₆ octahedron]", "V": "6 Te (2 at 2.71 and 4 at 2.72 Å) [VTe₆ octahedron]", "Te1": "1 Rh at 2.68 Å and 2 V at 2.72 Å", "Te2": "2 Rh at 2.65 Å and 1 V at 2.71 Å"}, "shortest_distances_of_other_pairs_Å": {"Rh–Rh": 3.8, "V–V": 3.8, "Rh–V": 3.85}, "lowest_mixture_of_other_formulas": [{"formula": "RhTe2", "space_group": "C2/m", "share_of_atoms": 0.5, "formation_energy_eV_per_atom": -0.479, "structure_is_by_analogy": true}, {"formula": "VTe2", "space_group": "Pa-3", "share_of_atoms": 0.5, "formation_energy_eV_per_atom": -0.547, "structure_is_by_analogy": true}], "energy_above_that_mixture_meV_per_atom": 116}, "structure": {"cell": {"a": 5.939, "b": 3.797, "c": 6.695, "beta": 90.59}, "sites": [["Rh", "1a", 0, 0, 0], ["V", "1f", 0, 0.5, 0.5], ["Te", "2m", 0.2619, 0, 0.328], ["Te", "2n", 0.2508, 0.5, 0.8402]], "relaxed_in": "r²SCAN+rVV10", "before_relaxation": {"source": "a calculated one from the Alexandria database", "space_group": "P2/m", "cell": {"a": 6.076, "b": 3.811, "c": 6.659, "beta": 90.32}, "sites": [["Rh", "1a", 0, 0, 0], ["V", "1f", 0, 0.5, 0.5], ["Te", "2m", 0.2603, 0, 0.33], ["Te", "2n", 0.2497, 0.5, 0.8372]]}}, "notes_on_the_results": {"notes": ["Through its 6 Te, Rh shares edges with 2 Rh and 4 V. Through its 6 Te, V shares edges with 4 Rh and 2 V.", "The strongest bonds, judged by their lengths, form layers, and the shortest contact between those is Te–Te at 3.63 Å.", "Another structure of this formula, one built by analogy with a form of TaRhTe₄, in space group Pmn2_1, lies 57 meV per atom below the crystal. That structure has a formation energy of −0.454 eV per atom and 25.4 Å³ per atom, and is listed with 24 atoms in its primitive cell. On its own mesh of k-points, that structure's gap is zero in r²SCAN+rVV10 (a full calculation may find another magnetic order, and a gap that differs by about 1 eV).", "The RhTe₂ in the mixture lies 24 meV per atom below a measured form, which is in space group Pa-3 (COD 4124648)."]}, "run_times": {"relaxation_and_ground_state": ["The learned potential PET-OMat, first guess at the structure, which DFT may not use (6 atoms): 8 s on 4 vCPUs (AMD EPYC).", "r²SCAN+rVV10 single point, 3 runs (6 atoms): from 16 s (60 k-points, spin-polarised) to 26 s (216 k-points, spin-polarised, light settings) on 4 vCPUs (Intel Xeon), summing to 58 s.", "r²SCAN+rVV10 single point, 10 runs (spin-polarised, light settings): from 4 s (6 atoms, 240 k-points) to 19 s (12 atoms, 120 k-points) on 16 vCPUs, summing to 2.1 min.", "r²SCAN+rVV10 relaxation, 5 runs (spin-polarised): from 12 s (6 atoms, 240 k-points, 7 steps) to 73 s (12 atoms, 300 k-points, 4 steps) on 16 vCPUs, summing to 3.5 min.", "r²SCAN+rVV10 single point with band energies (12 atoms, 300 k-points, bands at 211 k-points, spin-polarised): 45 s on 16 vCPUs (Intel Xeon).", "r²SCAN+rVV10 single point with density of states (12 atoms, 72 k-points, 576-point k-mesh for the density of states, spin-polarised): 18 s on 16 vCPUs (AMD EPYC).", "r²SCAN+rVV10+SOC single point with density of states (12 atoms, 72 k-points, 576-point k-mesh for the density of states): 2.1 min on 16 vCPUs (Intel Xeon).", "Together these used 2.4 vCPU-hours."]}}